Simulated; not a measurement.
{"formula": "C10H5Cl4NS2", "space_group": "P2_1", "property": "effective masses", "method": {"name": "r²SCAN+rVV10 without spin–orbit coupling or phonons, as the bare bands' conductivity masses, averaged over each edge's carriers at 300 K", "program": "The DFT code and BoltzTraP2 26.3.1"}, "notes": ["A carrier's mass is the harmonic mean over directions.", "The distance to the next band is the least at one k-point, among the states within 0.1 eV of the edge.", "A density-of-states mass gives the effective density of states at 300 K, and can lie under the conductivity mass where a band isn't parabolic.", "Coordinates of k are in the reciprocal axes of the conventional cell.", "The remaining notes are on the crystal's structure and ground state.", "In a crystal of molecules, the gap in r²SCAN+rVV10 was typically 35 to 45% narrower than by G₀W₀ in our tests."], "values": {"electron_mass_mₑ": 5.6, "electron_masses_by_direction_mₑ": {"along b": 2.2, "at 14° from c": 18, "at 14° from the normal to the bc plane": 36}, "electron_density_of_states_mass_mₑ": 8.9, "effective_density_of_conduction_states_at_300_K_per_cm3": 6.7e+20, "conduction_bottom_at": "near k = (0.5, 0.42, 0)", "distance_to_the_next_conduction_band_eV": 0.0, "hole_mass_mₑ": 8.2, "hole_masses_by_direction_mₑ": {"along a": 5.9, "along b": 6.5, "normal to the ab plane": 23}, "hole_density_of_states_mass_mₑ": 5.4, "effective_density_of_valence_states_at_300_K_per_cm3": 3.1e+20, "valence_top_at": "zone-boundary point k = (0.5, 0, 0)", "distance_to_the_next_valence_band_eV": 0.12}, "structure": {"cell": {"a": 10.168, "b": 6.011, "c": 10.559, "beta": 101.89}, "sites": [["C", "2a", 0.0636, 0, 0.37], ["C", "2a", 0.0686, 0.491, 0.7166], ["C", "2a", 0.1179, 0.8149, 0.4427], ["C", "2a", 0.1382, 0.1972, 0.382], ["C", "2a", 0.1472, 0.3028, 0.7471], ["C", "2a", 0.2407, 0.6408, 0.8502], ["C", "2a", 0.2431, 0.8255, 0.5247], ["C", "2a", 0.2631, 0.2104, 0.4643], ["C", "2a", 0.2585, 0.8753, 0.0779], ["C", "2a", 0.3146, 0.0237, 0.535], ["H", "2a", 0.0617, 0.6609, 0.4369], ["H", "2a", 0.0974, 0.3397, 0.3242], ["H", "2a", 0.1261, 0.133, 0.7154], ["H", "2a", 0.2844, 0.6825, 0.5817], ["H", "2a", 0.3215, 0.362, 0.4719], ["N", "2a", 0.1238, 0.6818, 0.7754], ["S", "2a", 0.2915, 0.3669, 0.8523], ["S", "2a", 0.3453, 0.8351, 0.9437], ["Cl", "2a", 0.1003, 1.009, 0.0304], ["Cl", "2a", 0.2328, 0.618, 0.1538], ["Cl", "2a", 0.3695, 0.0494, 0.1871], ["Cl", "2a", 0.47, 0.0395, 0.6399]], "relaxed_in": "r²SCAN+rVV10", "starting_structure": "a measured one from the Crystallography Open Database"}, "ground_state": {"method": "r²SCAN+rVV10", "program": "dft", "energy_above_hull_meV_per_atom": 298, "magnetic_order": "none"}, "notes_on_the_results": {"notes": ["The remaining notes are on the crystal's structure and ground state.", "Its volume ends 6% smaller than in the measured structure from which it began. The calculation leaves out thermal and zero-point expansion."], "on_the_method": {"known_error": "We have no test on crystals of molecules or on bands as narrow as its electrons' and holes', whose masses depend strongly on the functional, and whose real carriers often hop as small polarons."}}, "run_times": {"this_property": ["r²SCAN+rVV10 single point with band energies, 6 runs (44 atoms, 18 k-points): from 15 s (bands at 1 k-point) to 2.1 min (bands at 320 k-points) on 16 vCPUs, summing to 6.9 min.", "BoltzTraP2, band interpolation and Boltzmann transport (44 atoms, 4 bands, 263 irreducible k-points): 2 s on 4 vCPUs (AMD EPYC).", "Together these used 1.8 vCPU-hours."]}}